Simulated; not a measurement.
{"step": "CH3CCHCCH2* → CH2CCHC* + CH3*", "face": "CoSi₂(110)", "about": "Part of a network of reactions for the thermal atomic layer deposition of CoSi2 on itself. The slab was cut from the crystal at rev-vdW-DF2's lattice (a = 5.349 Å), and is 7.6 Å thick, with its lowest 60% of atoms held and Co and Si outermost. In rev-vdW-DF2 its surface energy is 16% above that of the lowest face that was tried, (111), at chemical potentials midway between those of the film's equilibria with its two neighbouring solids. In rev-vdW-DF2's tests of this slab with Cl, CO and an adatom, a finer k-mesh than the energies' moved an energy of adsorption by up to 0.03 eV (1.8%), a wider cell (where the site was the same) by 0.02 eV (1.3%), and more held layers by 0.03 eV (1.8%), where the percentages are of those energies' mean size.", "method": "Plane-wave PAW DFT in our DFT code. rev-vdW-DF2 made the structures and vibrations, from starts that learned potentials proposed, and r²SCAN+rVV10, optB88-vdW and RPBE are single points on those structures. optB88-vdW is close kin to rev-vdW-DF2, so their agreement shows little, and RPBE has no dispersion, so it binds large fragments too weakly. A star marks what is adsorbed. Each fragment is alone in its cell on a clean face, where a film that grows is crowded and rough. Energies are electronic, with no zero-point energy unless they say so. The slab is Co30Si60, with its lowest 54 atoms held, in a cell of 1.21 nm² by 25 Å, with a dipole correction. Its k-mesh is 2×2 shifted for structures and 3×3 shifted for energies, which are extrapolated from a Gaussian smearing of 0.2 eV. Each energy had a search for lower electronic states. rev-vdW-DF2's also tested for a magnet, and the other methods have spin only where it found one. Wavenumbers are with the slab held still, so by the reduced mass the stretch of a bond to one of its atoms is too low, by up to about half where that atom is much the lighter. Reactants and products are each at their lowest found, and apart, from runs that aren't among those timed here. Atoms count as bonded within 1.22 times the sum of their covalent radii plus 0.1 Å, and hollows of different stacking aren't told apart.", "search": "The learned potential PET-MAD began 18 scans and 40 guesses with the bonds half made, and refined the lowest, which it also tried at 24 other places. Another learned potential climbed from 32 copies of the lowest tops. DFT tried 1 of the lowest paths, and a lower one may exist. Moves between sites and conformers are taken to be faster than the step. One calculator jumped between all these structures, which is the likely cause of any warning on its trajectory's energy.", "known_errors": ["Against 15 barriers of small molecules on Ru, Rh, Ir and NiAl, derived from measurements (three are those of functionals that match molecular beams, one of them RPBE), the mean absolute error was 0.41 eV (46% of the mean size) in rev-vdW-DF2, 0.50 (55%) in r²SCAN+rVV10, 0.35 (39%) in optB88-vdW and 0.16 (18%) in RPBE. On average rev-vdW-DF2 put the 7 from the gas 0.56 eV (77%) too low, the 5 splittings on the surface 0.29 eV (31%) too low and the 3 recombinations 0.28 eV (22%) too high. In rev-vdW-DF2, 29 differences between them of over 0.2 eV (0.87 on average) were 58% off, and 86% had the right sign. So rev-vdW-DF2 missed our pass mark (0.2 eV and 25%, with differences under 50% off and 85% right in sign). RPBE met it. Trends between faces are barely tested. No measured case had a halogen, a precursor or a large ligand, or was on Mo or a silicide.", "A random 162 steps were searched again on PET-MAD alone, about three times as hard and from another seed. In rev-vdW-DF2 its top was over 0.1 eV lower (about 14% of a typical barrier) in 24, and that much higher in 11. Only 10 of the lower ones were converged saddles that lead to the products, and those were at most 0.5 eV lower.", "As a test of the program alone, VASP made r²SCAN+rVV10 single points on the same structures for 1099 steps of smaller fragments without spin. Its barriers differed from our DFT code's by a mean 0.004 eV (0.6% of their mean size), and by at most 0.03."], "outcome": "The top is a saddle that was converged on DFT's forces, with a negative curvature along its mode. DFT relaxations from its two sides gave the structures before and after it. Those could stop at 0.05 eV/Å, so either may be a shelf and no true minimum.", "top_above_the_reactants_eV": {"rev-vdW-DF2": 1.66, "r²SCAN+rVV10": 1.81, "optB88-vdW": 1.71, "RPBE": 1.77, "range": "0.15 eV, 9% of their mean size (0.15 eV without RPBE)"}, "reaction_energy_eV": {"rev-vdW-DF2": 0.84, "r²SCAN+rVV10": 0.88, "optB88-vdW": 0.84, "RPBE": 0.89, "range": "0.05 eV, 6% of their mean size (0.04 eV without RPBE)", "signs": "agree"}, "rates": {"about": "By transition-state theory, at kT/h over the highest in free energy of the top and the two sides, with no tunnelling, diffusion or count of equivalent paths. Where two fragments meet, a constant is per site, and is to be multiplied by both coverages. The adsorbate's atoms vibrate harmonically on a rigid slab, with imaginary modes and those under 50 cm⁻¹ raised to that, which understates the entropy of what is loosely bound.", "°C": [200, 300, 400], "forward": {"rev-vdW-DF2_zero_point_change_to_the_top_eV": -0.09, "rev-vdW-DF2_prefactor_over_the_top_at_300_°C_per_s": "1.1e+13", "log10_rate_constant_per_s": {"rev-vdW-DF2": [-3.8, -0.8, 1.3], "r²SCAN+rVV10": [-5.3, -2.0, 0.3], "optB88-vdW": [-4.2, -1.2, 1.0], "RPBE": [-4.9, -1.7, 0.6], "range": [1.5, 1.2, 1.0], "range_without_RPBE": [1.5, 1.2, 1.0]}}, "backward": {"rev-vdW-DF2_zero_point_change_to_the_top_eV": -0.01, "rev-vdW-DF2_prefactor_over_the_top_at_300_°C_per_s": "3.7e+12", "log10_rate_constant_per_s": {"rev-vdW-DF2": [3.8, 5.4, 6.5], "r²SCAN+rVV10": [2.8, 4.5, 5.7], "optB88-vdW": [3.4, 5.0, 6.2], "RPBE": [3.2, 4.9, 6.0], "range": [1.0, 0.9, 0.8], "range_without_RPBE": [1.0, 0.9, 0.8]}}}, "in_rev-vdW-DF2": {"apart": {"CH3CCHCCH2*": "C to 1 Si; C to 1 Co and 1 Si (×2); C to 1 Co", "CH3*": "C to 1 Si", "CH2CCHC*": "C to 1 Co and 1 Si (×2); C to 1 Co"}, "along_the_path": {"before": {"eV_against_the_top_on_the_structures_mesh": -1.27, "parting_C7–C8_Å": 1.51, "bonded": "C to 1 Co (×2); C to 1 Co and 1 Si (×2)"}, "top": {"eV_against_the_top_on_the_structures_mesh": 0.0, "parting_C7–C8_Å": 2.17, "bonded": "C to 1 Co (×2); C to 1 Co and 1 Si (×2)"}, "after": {"eV_against_the_top_on_the_structures_mesh": -0.78, "parting_C7–C8_Å": 3.15, "bonded": "C to 1 Co; C to 1 Co and 1 Si (×3); H to 1 Co"}}, "at_the_top": {"bonds_to_the_slab_Å": {"C1–Co(s)": [2.1], "C4–Si(s)": [1.89], "C4–Co(s)": [2.12], "C7–Si(s)": [1.87], "C7–Co(s)": [1.89], "C8–Co(s)": [2.12]}, "own_bonds_Å": {"C1–C4": 1.42, "C4–C5": 1.46, "C5–C7": 1.37}, "bader_charge_e": -1.77, "bader_charges_e": {"C1": -0.14, "C4": -0.73, "C5": -0.05, "C7": -0.85, "C8": -0.17}, "work_function_eV": {"clean": 5.09, "with_it": 4.68}, "d_band_centre_of_the_bonded_atoms_when_clean_eV": -1.17, "largest_move_of_a_slab_atom_Å": 0.31, "wavenumbers_cm-1": "305i 126 194 212 238 269 309 371 397 404 483 525 619 693 713 761 799 868 917 1134 1149 1198 1287 1391 1399 1422 1438 2941 2945 3003 3032 3067 3082", "structure_Å": "C1 0.00 0.00 2.17; H2 0.94 -0.49 2.43; H3 -0.30 0.80 2.87; C4 -1.00 -0.70 1.47; C5 -2.43 -0.46 1.66; H6 -2.72 0.35 2.36; C7 -3.39 -1.25 1.09; C8 -5.13 -1.42 2.37; H9 -6.21 -1.62 2.38; H10 -4.91 -0.47 2.88; H11 -4.61 -2.26 2.84; Co(s) 0.07 0.57 0.16; Si(s) -0.48 -1.83 0.04; Co(s) -5.09 -1.23 0.26; Si(s) -3.09 -2.74 -0.01"}}, "run_times": ["a search for a fragment's poses with the learned potential PET-MAD (101 atoms): 1,317 s on 16 vCPUs (Intel Xeon).", "a search for a step's saddles with the learned potential PET-MAD (101 atoms): 2,284 s on 16 vCPUs (Intel Xeon).", "rev-vdW-DF2 search for a saddle and its ends in our DFT code, with the learned potential PET-MAD choosing the steps (101 atoms): 728 s on 16 vCPUs (Intel Xeon).", "rev-vdW-DF2 relaxation of a slab in our DFT code (90 atoms): 25 s on 16 vCPUs (AMD EPYC).", "rev-vdW-DF2 single point on a slab in our DFT code, with a search for lower electronic states, 3 runs (90 to 101 atoms): 59 to 470 s each on 16 vCPUs (AMD EPYC, Intel Xeon).", "r²SCAN+rVV10 single point on a slab in our DFT code, with a search for lower electronic states, 2 runs (90 to 101 atoms): 132 to 374 s each on 16 vCPUs (AMD EPYC, Intel Xeon).", "optB88-vdW single point on a slab in our DFT code, with a search for lower electronic states, 2 runs (90 to 101 atoms): 154 to 193 s each on 16 vCPUs (Intel Xeon).", "RPBE single point on a slab in our DFT code, with a search for lower electronic states, 2 runs (90 to 101 atoms): 38 to 89 s each on 16 vCPUs (AMD EPYC, Intel Xeon).", "searches for saddles and their ends with a learned potential, and not DFT (101 atoms): 21 s on one shared H100.", "rev-vdW-DF2 force constants of an adsorbate by finite differences in our DFT code, 2 runs (101 atoms): 354 to 973 s each on 16 vCPUs (AMD EPYC, Intel Xeon)."]}